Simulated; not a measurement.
{"formula": "TbCoSn2", "space_group": "P-1", "property": "magnetic moments under pressure", "method": {"name": "r²SCAN, from cells of slightly less and more volume with the shape and atoms relaxed, at 0 K", "program": "our DFT code", "known_error": "In our tests of r²SCAN on three strongly magnetic metals, the net moment's fall with pressure was within 12% of the measured one in two of them, but three times too small in YFe₂, and in 29 crystals whose d ln m/d ln V was 1 or more, another meta-GGA found no magnetic order in half, and typically differed by a factor of two in the rest; none of those tests used our PAW files with 4f in the core."}, "notes": ["The values leave out spin–orbit coupling.", "The remaining notes are on the crystal's structure and ground state.", "Tb is calculated as trivalent, with its 4f electrons held in the core, so their moment and levels are left out. Its PAW file is pslibrary's, regenerated with an added f projector that was set by agreement with VASP.", "r²SCAN puts the magnetic metals Cr, Fe and Co too low in energy beside many of their compounds, so one that has been made can seem unstable, most of all where that element is among its competing phases.", "The ground state's values with spin–orbit coupling are our DFT code's without it, plus the changes that VASP finds in r²SCAN, since our DFT code can't add it with our PAW files that hold 4f electrons in the core."], "caution": "The crystal's structure or ground state is in some doubt; see the notes after the results.", "values": {"log_moment_slope_with_log_volume": 2.26, "hydrostatic_bulk_modulus_GPa": 78.8}, "structure": {"cell": {"a": 4.354, "b": 4.378, "c": 9.363, "alpha": 98.03, "beta": 90, "gamma": 90.35}, "sites": [["Tb", "2i", 0.2494, 0.1862, 0.2376], ["Co", "2i", 0.2502, 0.3048, 0.6516], ["Sn", "2i", 0.2504, 0.3439, 0.9154], ["Sn", "2i", 0.2501, 0.7552, 0.4998]], "relaxed_in": "r²SCAN", "starting_structure": "a calculated one from the Materials Project"}, "ground_state": {"method": "r²SCAN", "program": "our DFT code", "energy_above_hull_meV_per_atom": 90, "magnetic_order_without_4f_moments": "antiferromagnetic"}, "notes_on_the_results": {"notes": ["With 2% less and more volume (steps of 0.02 in ln V), and the shape and atoms relaxed, in the same magnetic order, the pressure changes by +1.65 and −1.50 GPa, which is a bulk modulus of 78.8 GPa. Each 1% of volume changes a by 0.33%, b by 0.46% and c by 0.20%, and the angles too.", "The integral of the spin density's size, which is 0.39 μB per atom, changes by −4.61% when squeezed and by +4.44% when stretched, so d ln m/d ln V is 2.26.", "The remaining notes are on the crystal's structure and ground state.", "The crystal's structure is within 0.1 Å of space group P2_1/m.", "The crystal's relaxation began in space group Cmcm with 8 atoms in the primitive cell, and didn't keep that symmetry.", "Another structure of this formula, one from Alexandria in space group Cmcm, lies 12 meV per atom below the crystal.", "Only some starts reach its moments, and DFT often gives such a metal moments that the real one lacks, so this one's may not be real."]}, "run_times": {"this_property": ["Our DFT code, r²SCAN relaxation in a fixed cell, 9 runs (16 atoms, 280 k-points, spin-polarised): from 75 s (1 step) to 2.8 min (4 steps) on 16 vCPUs (AMD EPYC), summing to 20 min."]}}